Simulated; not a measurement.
{"formula": "Sr2PbPuO6", "space_group": "P2_1/c", "property": "refractive index and optical absorption", "method": {"name": "r²SCAN by independent particles, moved to HSE06's gap, without excitons, local fields, phonons or spin–orbit coupling", "program": "dft", "known_error": "We have no test on magnets, and in our tests on 54 other crystals with direct gaps over 1.2 eV, it missed the refractive index measured below the gap by 3% on average."}, "notes": ["Spin–orbit coupling, which is left out, splits a partly filled f shell, and may change the gap and this spectrum markedly.", "The onsets share the error of HSE06's gap. We have no test on such magnets, and in our tests on four magnetic dioxides of actinides HSE06 missed the measured gap by 0.3 eV on average.", "The remaining notes are on the crystal's structure and ground state.", "A partly filled 5f shell has several states in r²SCAN, and a calculation can end in one that is up to 0.1 eV per atom above the lowest, with another gap and another ranking of the magnetic orders.", "r²SCAN puts the filled 5f levels of plutonium too high and the empty ones too low, so the real gap may be much wider than r²SCAN's, as it was by 1.5 to 2 eV in our tests of three dioxides.", "With spin–orbit coupling a gap in r²SCAN is usually too narrow, so it needn't be nearer the real one than the gap without.", "r²SCAN can choose the wrong magnetic order, or give one to a crystal that really has none."], "caution": "Some of these results are doubtful; see the notes after them.", "structure": {"cell": {"a": 5.987, "b": 6.253, "c": 10.422, "beta": 124.7}, "sites": [["Sr", "4e", 0.2304, 0.0537, 0.7447], ["Pb", "2a", 0, 0, 0], ["Pu", "2d", 0.5, 0, 0.5], ["O", "4e", 0.1707, 0.1721, 0.4528], ["O", "4e", 0.2522, 0.7269, 0.4251], ["O", "4e", 0.3935, 0.0609, 0.2754]], "relaxed_in": "r²SCAN", "starting_structure": "a calculated one from the Alexandria database"}, "values": {"refractive_index_at_long_wavelengths": 2.34, "electronic_permittivity": 5.47, "refractive_index_at_589_nm": 2.64, "refractive_index_at_589_nm_by_polarisation": {"at 16° from a": 2.55, "along b": 2.63, "at 51° from c": 2.75}, "birefringence_at_long_wavelengths": 0.04, "birefringence_at_589_nm": 0.2, "abbe_number": null, "onset_of_direct_absorption_at_1_per_μm_eV": 2.14, "onset_above_band_gap_eV": 0.14, "onset_of_direct_absorption_at_10_per_μm_eV": 2.58, "direct_absorption_at_589_nm_per_μm": 0.79, "efficiency_of_an_ideal_solar_cell_0.5_μm_thick_by_direct_absorption_percent": 18.4}, "ground_state": {"method": "r²SCAN", "program": "dft", "energy_above_hull_meV_per_atom": 54, "magnetic_order": "antiferromagnetic"}, "notes_on_the_results": {"notes": ["Every transition is moved up by 1.10 eV, which makes the least direct gap 1.99 eV, as in HSE06. That is also its band gap.", "The transition across r²SCAN's least direct gap is forbidden or nearly so: its Kane energy 2|p|²/m is under 0.01 eV. No transition at that point up to 3.0 eV higher has a mean Kane energy of 1 eV.", "Some polarisation reaches 1 per μm at 2.05 eV, and at 2.37 eV all of them do, a spread of 0.32 eV. The first polarisation lies at 57° from a and the last along b, 90° apart. In between, the strongest absorption falls back to 1.5 per μm, at 2.25 eV.", "Up to 9 eV, the mean ε₂, smoothed by 0.1 eV, has 5 peaks, of which the lowest in energy and the most prominent are 5.1 at 3.3 eV, 3.7 at 4.6 eV, 5.8 at 6.0 eV and 4.6 at 7.0 eV.", "Light of 589 nm lies above the direct gap, so the index there is the real part of a complex one, which we haven't tested and which can change fast with the wavelength. The mean index rises by 0.2651 from 656 to 486 nm, for an Abbe number of 6.2, which doesn't count, since the crystal absorbs at or near those wavelengths.", "Sunlight (AM1.5G) offers 14.7 mA/cm² above the band gap of 1.99 eV, of which a film 500 nm thick on a mirror, with no reflection at its front, absorbs 11.8. With only the radiative loss of a perfect absorber with that gap, a film's efficiency would be 18.4%. That is as uncertain as the absorption near the edge.", "The shift exceeds the gap that it corrects, so the strength of the absorption near the edge is uncertain. Where that absorption is strong, the index is uncertain too, even at long wavelengths. In a magnet one shift for all transitions is crude, and those within an ion's own shell, which colour many such crystals, are missing. With Pb and Pu, spin–orbit coupling could lower the edge by anything from almost nothing to about 1.2 eV, and no value from this spectrum is corrected for that. If p, d or f levels of Pb and Pu form a band edge, spin–orbit coupling mixes them, which can brighten a weak or forbidden transition, though not one that parity forbids, and can shrink the spread between polarisations. r²SCAN misplaces the f levels of Pu, so the transitions from or to them are unreliable.", "The remaining notes are on the crystal's structure and ground state.", "The ground state's moments on plutonium are the spins alone, without the orbital moments that spin–orbit coupling brings. The real moments on plutonium, and their order, may be quite different, or they may vanish.", "The ground state's band edges weren't searched for again with spin–orbit coupling, so its gap with that may be too wide."]}, "run_times": {"this_property": ["HSE06 single point with band energies (40 atoms, 12 k-points, bands at 4 k-points, spin-polarised): 19 min on 32 vCPUs (Intel Xeon).", "PBEsol+U single point, 2 runs (40 atoms, 9 k-points, spin-polarised): 38 to 50 s each on 4 vCPUs (Intel Xeon).", "PBEsol+U search for the lowest filling of the orbitals (40 atoms, 9 k-points, spin-polarised, light settings): 4.8 min on 4 vCPUs (Intel Xeon).", "HSE06 single point (40 atoms, 12 k-points, spin-polarised): 15 min on 32 vCPUs (Intel Xeon).", "r²SCAN single point with independent-particle optics, 2 runs (40 atoms, 60 k-points, spin-polarised): 2.8 min (1 k-point for the optics, 141 empty bands) and 64 min (219 empty bands, k·p interpolation between the k-points) on 16 vCPUs (Intel Xeon).", "Together these used 36 vCPU-hours."]}}